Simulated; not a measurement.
{"formula": "Pd8Al2Te", "space_group": "C2/m", "property": "plasma frequency and Fermi velocity", "method": {"name": "r²SCAN", "program": "The DFT code and BoltzTraP2 26.3.1", "known_error": "In our tests on 28 metals, its plasma frequencies missed the measured ones by 13% in the median and were mostly too high, most of all in the magnets Fe and FeSn, at 1.7 and 2.6 times the measured."}, "notes": ["BoltzTraP2 interpolated the bands from 2691 irreducible k-points. The sums over the Fermi surface are at 300 K, without spin–orbit coupling. The plasma frequency is Drude's, unscreened. All electrons are taken to have one mean free path λ, which isn't calculated. Correlations that make electrons heavier are left out."], "values": {"plasma_frequency_eV": 4.56, "rms_fermi_velocity_1e5_m_per_s": 5.43, "resistivity_times_mean_free_path_1e-16_ohm_m2": 13.7, "lowest_plasma_frequency_eV": 3.69, "highest_plasma_frequency_eV": 5.01, "resistivity_times_mean_free_path_along_best_axis_1e-16_ohm_m2": 11.8, "resistivity_times_mean_free_path_along_worst_axis_1e-16_ohm_m2": 18.7}, "structure": {"cell": {"a": 14.805, "b": 4.024, "c": 6.131, "beta": 108.96}, "sites": [["Pd", "4i", 0.0972, 0, 0.4676], ["Pd", "4i", 0.172, 0, 0.9478], ["Pd", "4i", 0.3036, 0, 0.7065], ["Pd", "4i", 0.4674, 0, 0.2547], ["Al", "4i", 0.3088, 0, 0.3105], ["Te", "2a", 0, 0, 0]], "relaxed_in": "r²SCAN", "starting_structure": "a calculated one from the Alexandria database"}, "ground_state": {"method": "r²SCAN", "program": "dft", "energy_above_hull_meV_per_atom": 18, "magnetic_order": "none"}, "notes_on_the_results": {"notes": ["The plasma frequency is 5.01 eV at 6° from c, 4.85 along b and 3.69 at 6° from the normal to the bc plane, with a root mean square of 4.56. On their own k-mesh, these sums have 0.42 states per eV and atom at the Fermi level.", "The resistivity times λ is 11.8 × 10⁻¹⁶ Ω m² along b, 12.4 at 9° from the normal to the ab plane and 18.7 at 9° from a, with a harmonic mean of 13.7."]}, "run_times": {"this_property": ["r²SCAN single point with band energies, 9 runs (11 atoms, 288 k-points): from 12 s (bands at 128 k-points) to 29 s (bands at 952 k-points) on 16 vCPUs (AMD EPYC), summing to 3.2 min.", "BoltzTraP2, band interpolation and Boltzmann transport, 4 runs (11 atoms): from 4 s (4 bands, 128 irreducible k-points) to 39 s (5 bands, 2,691 irreducible k-points) on 4 vCPUs (AMD EPYC), summing to 56 s.", "Together these used 54 vCPU-minutes."]}}